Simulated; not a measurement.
{"formula": "Cu3VTe3Se", "space_group": "R3m", "property": "lattice thermal conductivity", "of": {"temperature_K": 600}, "method": {"name": "the phonons' Boltzmann equation with three-phonon, four-phonon and isotope scattering, and wave-like tunnelling between branches, on forces from r²SCAN", "program": "The DFT code, phono3py 4.13 and FourPhonon 1.3, with our own scripts for the force constants", "known_error": "In our test of r²SCAN near 300 K on 44 crystals that are bonded in three dimensions, it lay typically 13% above single crystals' measured values and 50% above polycrystals', and one in ten was off by a factor of 2."}, "notes": ["Te and Se are ordered here on sites with like surroundings, over which a real sample may mix them at random. The conductivity is the ordered model's. Scattering by disorder is left out, so the disordered alloy's may be several times lower, above all where it mixes unlike masses.", "The conductivity is a mean over directions, for the perfect lattice as it is at 0 K, whether or not that survives to this temperature.", "The force constants were fitted to the forces in 170 randomly displaced supercells, with Born charges found by perturbation theory with r²SCAN.", "The strongest bonds set the cubic forces' share, which says little of a loosely held atom.", "The carriers' medians are weighted by the heat that each mode carries, and that of the free path needn't be the product of the other two. These medians follow whichever modes still carry the heat, so more scattering can raise them.", "Branches are counted from the lowest at each wavevector.", "The phonons' mesh has 1,701 wavevectors, and a listed mode's share of the heat is that of all its equivalent wavevectors together. The modes nearest Γ also stand for the longer waves that the mesh misses, so their shares, and those of the lowest frequencies, depend on the mesh. The four-phonon rates are sampled at random, so the lifetime and share of a mode that is scattered mostly that way can be far off.", "Tunnelling between branches is in the conductivity, and is left out of the shares of the heat and of the medians.", "Wavevectors q are in the reciprocal axes of the conventional cell.", "The values leave out spin–orbit coupling.", "The remaining notes are on the crystal's structure and ground state.", "r²SCAN puts Cu's and Ag's filled d levels too high, so such a compound's gap is typically 0.6 to 1.1 eV too narrow, and can close."], "values": {"conductivity_W_per_m_K": 2.7, "conductivity_by_axis_W_per_m_K": {"a": 2.7, "b": 2.7, "c": 2.8}, "isotopically_pure_conductivity_W_per_m_K": 2.8, "conductivity_in_100_nm_grains_W_per_m_K": 1.8, "frequency_below_which_heat_is_carried_in_100_nm_grains_cm-1": {"50%": 41, "90%": 85}, "percent_of_heat_by_the_lowest_three_branches_in_100_nm_grains": 82, "lattice_thermal_diffusivity_mm2_per_s": 1.7, "isochoric_heat_capacity_MJ_per_m3_K": 1.65, "heat_carriers": {"median_free_path_nm": 43, "median_speed_km_per_s": 1.7, "median_lifetime_ps": 22, "percent_of_heat_capacity_that_carries_half_the_heat": 1.1}, "frequency_below_which_heat_is_carried_cm-1": {"50%": 34, "90%": 65}, "percent_of_heat_by_frequency_cm-1": {"0 to 10": 5, "10 to 20": 20, "20 to 30": 16, "30 to 40": 19, "40 to 50": 16, "50 to 60": 11, "60 to 70": 4, "70 to 80": 1, "80 to 90": 2, "90 to 100": 2, "over 100": 3}, "percent_of_heat_by_branch": {"1": 23, "2": 31, "3": 33, "4": 3, "5": 1, "6": 1, "7 to 24": 7}, "modes_that_carry_the_most_heat": [{"branch": 3, "at": "q = (1/9, 0, 0)", "equivalent_wavevectors": 6, "frequency_cm-1": 18, "speed_km_per_s": 3.3, "lifetime_ps": 79, "percent_of_heat": 4.4}, {"branch": 1, "at": "q = (1/9, 0, 0)", "equivalent_wavevectors": 6, "frequency_cm-1": 10, "speed_km_per_s": 1.9, "lifetime_ps": 160, "percent_of_heat": 2.8}, {"branch": 2, "at": "q = (1/9, 0, 0)", "equivalent_wavevectors": 6, "frequency_cm-1": 10, "speed_km_per_s": 1.9, "lifetime_ps": 140, "percent_of_heat": 2.5}, {"branch": 3, "at": "q = (0, 0, 1/7)", "equivalent_wavevectors": 2, "frequency_cm-1": 15, "speed_km_per_s": 3.1, "lifetime_ps": 140, "percent_of_heat": 2.3}, {"branch": 3, "at": "q = (0, 1/9, 1/7)", "equivalent_wavevectors": 6, "frequency_cm-1": 22, "speed_km_per_s": 3.1, "lifetime_ps": 45, "percent_of_heat": 1.9}, {"branch": 3, "at": "q = (1/9, 1/9, 1/7)", "equivalent_wavevectors": 12, "frequency_cm-1": 33, "speed_km_per_s": 2.9, "lifetime_ps": 26, "percent_of_heat": 1.6}, {"branch": 2, "at": "q = (0, 1/9, 1/7)", "equivalent_wavevectors": 6, "frequency_cm-1": 14, "speed_km_per_s": 1.9, "lifetime_ps": 100, "percent_of_heat": 1.6}, {"branch": 2, "at": "q = (1/9, 0, 1/7)", "equivalent_wavevectors": 6, "frequency_cm-1": 13, "speed_km_per_s": 1.8, "lifetime_ps": 110, "percent_of_heat": 1.5}], "heat_capacity_weighted_anharmonic_linewidth_percent_of_frequency": 3.8, "that_linewidth_without_four_phonon_scattering_percent": 1.0, "cubic_forces_at_classical_thermal_displacements_percent_of_harmonic": 28, "four_phonon_percent_of_heat_carrying_phonons_scattering": 18, "tunnelling_percent_of_conductivity": 3}, "structure": {"cell": {"a": 8.174, "c": 10.265}, "sites": [["Cu", "9b", 0.1638, 0.8362, 0], ["V", "3a", 0, 0, 0.1662], ["Te", "9b", 0.1704, 0.8296, 0.2496], ["Se", "3a", 0, 0, 0.9379]], "relaxed_in": "r²SCAN", "starting_structure": "a calculated one from the Materials Project"}, "ground_state": {"method": "r²SCAN", "program": "dft", "energy_above_hull_meV_per_atom": 2, "magnetic_order": "none"}, "notes_on_the_results": {"notes": ["The conductivity would be 26% higher without four-phonon scattering, and 1% lower in the relaxation-time approximation.", "Our own correction for the longest sound waves, which phono3py's mesh samples poorly, gives 10% of the conductivity.", "The grains' walls are taken to scatter every phonon. The conductivity in grains includes 0.07 W/(m K) of tunnelling, which was calculated again with the walls' scattering added to the modes' widths.", "By the fitted force constants, the lowest optical mode at Γ is 64 cm⁻¹, moving the atoms mostly perpendicular to c, with 63% of its kinetic energy on Te and 37% on Cu; and the lowest mode of the waves that double the cell, at q = (1/2, 0, 1/2), is 36 cm⁻¹, with 58% of its kinetic energy on Te and 28% on Cu. Under 40 cm⁻¹ the fit can be off by tens of cm⁻¹, and can hide a weak instability. A mode can be low because its atoms are heavy, so these shares needn't show which atom is held most loosely.", "A separate calculation of its harmonic spectrum, by frozen waves, found no imaginary mode at its own wavevectors."]}, "run_times": {"this_property": ["Drawing of randomly displaced supercells: 2 s on 4 vCPUs (AMD EPYC).", "r²SCAN single point, 58 runs: from 11 s (40 atoms, 9 k-points) to 22 s (40 atoms, 12 k-points) on 16 vCPUs (AMD EPYC), summing to 15 min.", "r²SCAN single point, 116 runs: from 16 s (24 atoms, 2×2×2 k-mesh) to 41 s (40 atoms, 6 k-points) on 4 vCPUs (AMD EPYC), summing to 55 min.", "r²SCAN DFPT permittivity and Born charges with their ground state (8 atoms, 108 k-points, 256-point k-mesh for the density and further k-points of its own for the field's response): 37 s on 16 vCPUs (AMD EPYC).", "phono3py and FourPhonon, phonon Boltzmann transport with three-phonon scattering and randomly sampled four-phonon processes, after a fit of force constants to given forces (8 atoms, 1,701 three-phonon q-points): 3.6 min on 16 vCPUs (AMD EPYC).", "Together these used 8.8 vCPU-hours."]}}